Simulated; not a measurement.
{"formula": "CaThBr6", "space_group": "Pmma", "property": "lattice thermal conductivity", "of": {"temperature_K": 300}, "method": {"name": "harmonic phonons by finite displacements in r²SCAN+rVV10", "program": "Our DFT code for the forces and phonopy 4.13 for the interpolation, with our own scripts for the force constants and sums", "known_error": "In our tests of r²SCAN, 11 of 136 crystals with a measured structure had an imaginary mode, and in 7 crystals whose lowest mode was at 20i to 73i cm⁻¹, VASP's lay within 9 cm⁻¹ of it."}, "notes": ["Wavevectors q are in the reciprocal axes of the conventional cell.", "The vibrations are calculated without spin–orbit coupling, which can shift them with such heavy atoms.", "The remaining notes are on the crystal's structure and ground state.", "The gap of a halide in r²SCAN+rVV10 is typically 25 to 35% too narrow, by our tests."], "caution": "Some of these results are doubtful; see the notes after them.", "structure": {"cell": {"a": 9.08, "b": 4.211, "c": 12.13}, "sites": [["Ca", "2e", 0.25, 0, 0.2328], ["Th", "2f", 0.25, 0.5, 0.7564], ["Br", "2e", 0.25, 0, 0.587], ["Br", "2f", 0.25, 0.5, 0.0664], ["Br", "4i", 0.0668, 0, 0.8633], ["Br", "4j", 0.0565, 0.5, 0.3478]], "relaxed_in": "r²SCAN+rVV10", "starting_structure": "a calculated one from the Materials Project"}, "values": {"conductivity_W_per_m_K": null}, "ground_state": {"method": "r²SCAN+rVV10", "program": "our DFT code", "energy_above_hull_meV_per_atom": 42, "magnetic_order": "none"}, "notes_on_the_results": {"notes": ["No conductivity was calculated, since the Boltzmann equation needs every phonon to be real.", "There are imaginary modes at 4 of the 8 wavevectors that were calculated. The lowest calculated mode is 19i cm⁻¹ at q = (0, 1/2, 1/2). It has 56% of its kinetic energy on Th and 44% on Br. Th moves furthest. So the crystal would probably distort at 0 K, unless zero-point motion prevents it. Heat can make such a structure stable, which harmonic phonons can't show."]}, "run_times": {"this_property": ["Our DFT code, r²SCAN+rVV10 single point (16 atoms, 48 k-points): 23 s on 4 vCPUs (AMD EPYC).", "Our DFT code, r²SCAN+rVV10 single point, 66 runs: from 10 s (16 atoms, 48 k-points) to 31 s (32 atoms, 24 k-points) on 16 vCPUs (AMD EPYC), summing to 24 min.", "Our DFT code, r²SCAN DFPT permittivity and Born charges with their ground state (16 atoms, 40 k-points, further k-points of its own for the field's response): 17 s on 16 vCPUs (AMD EPYC).", "phonopy, phonon spectrum and thermal properties from given force constants (16 atoms): 3 s on 4 vCPUs (AMD EPYC).", "phonopy, phonon density of states from given force constants (16 atoms): 1 s on 4 vCPUs (AMD EPYC).", "Together these used 6.6 vCPU-hours."]}}